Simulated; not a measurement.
{"formula": "TlSbF6", "space_group": "R-3m", "property": "infrared spectrum", "method": {"name": "r²SCAN, from the harmonic vibrations at Γ and the Born charges", "program": "dft", "known_error": "In our tests of r²SCAN on 200 measured infrared and Raman lines of 41 crystals, half of the frequencies were within 1.6% and nine in ten within 7%, soft ones worst, but no intensity was compared with a measurement."}, "notes": ["By symmetry, the optical modes are 2A1g + 3Eg, seen in Raman spectra alone; 3A2u + 4Eu, seen in infrared spectra alone; and A1u + A2g, seen in neither.", "Only a few kinds of bond are examined in naming a mode's motion, so it may also stretch others.", "The lines are at their harmonic, transverse frequencies, and a negative one is imaginary. Stability away from Γ wasn't calculated. Intensities are areas, averaged over directions and for a mole of the formula as it's written. A relative one has the largest as 100, and is null where symmetry forbids the line. Brackets give the direction of the field that is absorbed. Only the main shares of the kinetic energy are given.", "The values leave out spin–orbit coupling.", "The remaining notes are on the crystal's structure and ground state.", "A real form can lie above another if it is made at high pressure or temperature. DFT can also misrank two forms, as r²SCAN puts rutile above anatase, and hcp Co above bcc.", "Without spin–orbit coupling, the gap in r²SCAN of a halide of Tl or Pb is typically about 10% too narrow."], "caution": "Some of these results are doubtful; see the notes after them.", "structure": {"cell": {"a": 7.754, "c": 7.717}, "sites": [["Tl", "3a", 0, 0, 0], ["Sb", "3b", 0, 0, 0.5], ["F", "18h", 0.114, 0.886, 0.6451]], "relaxed_in": "r²SCAN", "starting_structure": "a calculated one from the Materials Project"}, "values": {"infrared_active_lines": 7, "strongest_line_cm-1": null, "as_calculated_for_the_unstable_structure": {"strongest_line_cm-1": 628, "its_intensity_km_per_mol": 651, "total_intensity_km_per_mol": 1473, "highest_polar_longitudinal_frequency_cm-1": 672, "lines": [{"frequency_cm-1": -45, "symmetry": "A2g", "relative_intensity": null, "raman_active": false, "kinetic_energy": "F 100%", "motion": "turns SbF₆ groups"}, {"frequency_cm-1": 44, "symmetry": "Eu (⊥ c)", "relative_intensity": 10, "raman_active": false, "kinetic_energy": "Tl 53%, F 25%, Sb 22%"}, {"frequency_cm-1": 56, "symmetry": "A2u (∥ c)", "relative_intensity": 6, "raman_active": false, "kinetic_energy": "Tl 53%, F 27%, Sb 19%"}, {"frequency_cm-1": 69, "symmetry": "Eg", "relative_intensity": null, "raman_active": true, "kinetic_energy": "F 100%", "motion": "turns SbF₆ groups"}, {"frequency_cm-1": 176, "symmetry": "Eu (⊥ c)", "relative_intensity": 1, "raman_active": false, "kinetic_energy": "F 100%", "motion": "bends SbF₆ groups"}, {"frequency_cm-1": 185, "symmetry": "A1u", "relative_intensity": null, "raman_active": false, "kinetic_energy": "F 100%", "motion": "bends SbF₆ groups"}, {"frequency_cm-1": 254, "symmetry": "Eu (⊥ c)", "relative_intensity": 34, "raman_active": false, "kinetic_energy": "F 71%, Sb 29%", "motion": "bends SbF₆ groups"}, {"frequency_cm-1": 266, "symmetry": "A1g", "relative_intensity": null, "raman_active": true, "kinetic_energy": "F 100%", "motion": "bends SbF₆ groups"}, {"frequency_cm-1": 267, "symmetry": "A2u (∥ c)", "relative_intensity": 26, "raman_active": false, "kinetic_energy": "F 69%, Sb 31%", "motion": "bends SbF₆ groups"}, {"frequency_cm-1": 273, "symmetry": "Eg", "relative_intensity": null, "raman_active": true, "kinetic_energy": "F 100%", "motion": "bends SbF₆ groups"}, {"frequency_cm-1": 555, "symmetry": "Eg", "relative_intensity": null, "raman_active": true, "kinetic_energy": "F 100%", "motion": "stretches Sb–F antisymmetrically"}, {"frequency_cm-1": 625, "symmetry": "A1g", "relative_intensity": null, "raman_active": true, "kinetic_energy": "F 100%", "motion": "stretches Sb–F symmetrically"}, {"frequency_cm-1": 628, "symmetry": "Eu (⊥ c)", "relative_intensity": 100, "raman_active": false, "kinetic_energy": "F 78%, Sb 22%", "motion": "stretches Sb–F antisymmetrically"}, {"frequency_cm-1": 630, "symmetry": "A2u (∥ c)", "relative_intensity": 49, "raman_active": false, "kinetic_energy": "F 78%, Sb 22%", "motion": "stretches Sb–F antisymmetrically"}]}}, "ground_state": {"method": "r²SCAN", "program": "dft", "energy_above_hull_meV_per_atom": 6, "magnetic_order": "none"}, "notes_on_the_results": {"notes": ["No line or strength counts as a value, since the structure is unstable.", "The Born charges, as means over directions and each element's atoms, are 1.67 for Tl, 4.22 for Sb and −0.98 for F. A line's dipole needn't follow from the mean Born charges, since their principal values run from −1.45 to −0.61 for F.", "An imaginary frequency means that in r²SCAN the crystal would distort along that vibration. Moving the atoms along the vibration at 45i cm⁻¹ would lower the space group to R-3.", "The remaining notes are on the crystal's structure and ground state.", "The crystal lies 6 meV per atom above another structure of this formula, one built by analogy with a form of TlAsF₆, in space group R-3."]}, "run_times": {"this_property": ["r²SCAN DFPT Γ-point phonons, permittivity and Born charges with their ground state (8 atoms, 80 k-points, further k-points of its own for the field's response): 14 s on 16 vCPUs (AMD EPYC)."]}}